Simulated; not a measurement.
{"formula": "LaGe", "space_group": "Pnma", "property": "orbital make-up of the electronic states", "method": {"name": "r²SCAN, with Löwdin's projections of the states", "program": "our DFT code", "known_error": "In our tests on 61 crystals, our DFT code and VASP agreed within 0.05 eV on a centre and 1 point on a share nine times in ten, but another choice of orbitals often changes a share by 10 to 60% of itself, and typically moves a centre by 0.1 eV, or by 0.3 for an early metal's d and 0.7 for a metal's p."}, "notes": ["Our DFT code projects the states on free atoms' orbitals, made orthogonal by Löwdin's method, and our own script averages over energy, so counts and shares are approximate.", "A shell's centre is the mean energy of the middle 80% of its filled states, over all its element's atoms, and its marks are the means around their 10% and 90% points. Its count includes its share of the bonds, so a formally empty shell has one too.", "Energies are from the Fermi level, and states are counted down to −12 eV, or −17 for La 5d, Ge 4s and Ge 4p. A shell may have gaps between its marks, so its centre is a mean and needn't be a level. Weight in a distant band can pull a mark far out, and the centre too.", "Densities of states are of both spins, and are converged to about 5%, except beside narrow peaks and in dips. Those at the Fermi level are averaged over about 0.1 eV, so beside a steep edge they take in its tail.", "The rest of the states lies in shells that aren't named, such as most elements' outer s, or in no orbital, as between the atoms. Most metals' empty p shells aren't projected on, so their neighbours' counts and shares take in part of that weight.", "The d shell of La is wide enough to take in part of the neighbours' states, so its weight in the filled states and at the Fermi level can be too high.", "The f shell of La is empty in the free atom, so its count is mixed in from other states, and its weight in the filled states and at the Fermi level depends much on the projection.", "The remaining notes are on the crystal's structure and ground state.", "A real form can lie above another if it is made at high pressure or temperature. DFT can also misrank two forms, as r²SCAN puts rutile above anatase, and hcp Co above bcc."], "caution": "The crystal's structure or ground state is in some doubt; see the notes after the results.", "structure": {"cell": {"a": 8.495, "b": 4.147, "c": 6.13}, "sites": [["La", "4c", 0.1809, 0.25, 0.1169], ["Ge", "4c", 0.0359, 0.25, 0.6297]], "relaxed_in": "r²SCAN", "starting_structure": "a calculated one from the Materials Project"}, "values": {"filled_shells": {"La 5d": {"electrons_per_atom": 2.2, "centre_eV": -1.87, "lower_mark_eV": -6.6, "upper_mark_eV": -0.3}, "La 4f": {"electrons_per_atom": 0.1, "centre_eV": -1.57, "lower_mark_eV": -5.0, "upper_mark_eV": -0.2}, "Ge 4s": {"electrons_per_atom": 1.3, "centre_eV": -8.35, "lower_mark_eV": -10.1, "upper_mark_eV": -5.7}, "Ge 4p": {"electrons_per_atom": 2.7, "centre_eV": -2.4, "lower_mark_eV": -5.2, "upper_mark_eV": -1.1}}, "states_at_the_fermi_level_per_eV_per_atom": 0.74, "mean_states_per_eV_per_atom_in_ranges_from_the_fermi_level": {"−1.5 to 0 eV": 0.56, "−0.3 to 0 eV": 0.57, "0 to 0.3 eV": 0.74, "0 to 1.5 eV": 0.76}, "shares_at_the_fermi_level_percent": {"La 5d": 68, "Ge 4p": 18, "La 4f": 6, "Ge 4s": 2, "the rest": 6}, "states_at_the_fermi_level_per_eV_per_atom_of_its_element": {"La 5d": 1.0, "La 4f": 0.085, "Ge 4s": 0.035, "Ge 4p": 0.26}}, "ground_state": {"method": "r²SCAN", "program": "our DFT code", "energy_above_hull_meV_per_atom": 14, "magnetic_order": "antiferromagnetic", "kind_of_order_is_decided_in_this_method": false}, "notes_on_the_results": {"notes": ["Within 1.5 eV of the Fermi level the density of states, per eV and atom and averaged over about 0.1 eV, is highest (1.37) at the upper end of that range. Within 1.5 eV of the Fermi level it is lowest (0.28) at −1.00 eV.", "The remaining notes are on the crystal's structure and ground state.", "The crystal lies 14 meV per atom above another structure of this formula, a measured one (COD 7222537) in space group Cmcm.", "The magnetic order is undecided, since the lowest states are too close to rank with confidence. Only some starts reach its moments, and DFT often gives such a metal moments that the real one lacks, so this one's may not be real."]}, "run_times": {"this_property": ["Our DFT code, r²SCAN single point with density of states, 2 runs (8 atoms, 270 k-points, 1,408-point k-mesh for the density of states, spin-polarised): 1.7 to 1.8 min each on 16 vCPUs (AMD EPYC)."]}}